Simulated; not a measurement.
{"material": "amorphous Y₀.₈Si₀.₂O₁.₃₇N₀.₁₅ on GaN", "family": "amorphous insulators on GaN and silicon carbide", "design": {"channel": "GaN", "host": "Y", "guest": "Si", "share": 0.2, "nitrogen": 0.1}, "what": "one periodic stack of amorphous Y₀.₈Si₀.₂O₁.₃₇N₀.₁₅ and GaN(0001), with two interfaces", "formula": "Ga120Y36H18N128O69Si9", "method": "Quenched from the melt with the learned potential PET-MAD, and partly relaxed in r²SCAN with the channel's inner planes held. The barriers use this stack's line-up, HSE06 edges for the channel, and dielectric-dependent PBE0 edges for the vibrating glass. The channel is two mirrored halves, whose backs are capped with hydrogen and face each other across a gap.", "check_against_measurements": {"summary": "Barriers for holes were compared with 18 photoemission values from three groups, mostly of simple oxides on GaN. A change of insulator within one group's values was 0.63 eV off, against 1.03 eV for predicting no change, but among the metal oxides alone it was hardly better than predicting no change. Barriers for electrons failed the same check (1.6 eV off, no better than no change), and oxynitrides, the interface's own dipole and the other properties are unchecked.", "properties": {"barrier for holes": {"bar": "missed, with an error in a change of 0.63 eV, where 0.5 was allowed and predicting no change gives 1.03", "least_change_taken_as_resolved": "0.65 eV"}}, "failed": {"barrier for electrons": "an error in a change of 1.63 eV, against a bar of 0.50 and 1.60 for predicting no change"}}, "known_limit": "Against 12 measured cases on GaN and SiC, ten of this method's conduction edges were within about 0.8 eV, as often high as low. MgO's was about 3 eV too low, and that of an oxide of Al and Ti 1.5 eV too high. So a change in the barrier for electrons between insulators was no better than predicting none.", "caveats": ["By our own rule, a cell is partly crystallised if its cations' strongest Bragg peak is over half a perfect crystal's. Glassy ones have 0.15 to 0.4 of it, and some lie between.", "The hybrid's gaps of these glasses can miss those of real films by about 2 eV either way. Silica's is 9.9 eV against a measured 8.9 (Afanas'ev and Stesmans, 2000), and MgO's barriers on GaN are 2.3 eV for holes and 0.1 for electrons, against a measured 1.2 and 2.8 (Supardan and colleagues, 2019)."], "quench_ps": 13.8, "partly_crystallised": false, "strongest_bragg_peak_of_the_cations": 0.23, "barriers_ev": {"electrons": 2.425, "holes": -0.334}, "r2scan_gap_at_one_k_point_ev": 1.183, "largest_force_left_ev_angstrom": 0.088, "structure_from_learned_potential": {"lattice_angstrom": [[9.567, 5.524, 0.0], [-9.567, 5.524, 0.0], [0.0, 0.0, 47.576]], "sites_fractional": [["Ga", 0.0034, 0.514, 0.5888], ["Ga", 0.1743, 0.8396, 0.5901], ["Ga", 0.0054, 0.0009, 0.5912], ["Ga", 0.1555, 0.3334, 0.5935], ["Ga", 0.3343, 0.6684, 0.5931], ["Ga", 0.3354, 0.1818, 0.5892], ["Ga", 0.4946, 0.5069, 0.5914], ["Ga", 0.6713, 0.8354, 0.5881], ["Ga", 0.4946, 0.9989, 0.5793], ["Ga", 0.6715, 0.3355, 0.5885], ["Ga", 0.8218, 0.6581, 0.5948], ["Ga", 0.8306, 0.164, 0.5887], ["N", 0.1747, 0.6747, 0.5763], ["N", 0.3327, 0.0107, 0.5747], ["N", 0.1639, 0.1721, 0.5767], ["N", 0.3246, 0.4988, 0.5779], ["N", 0.4994, 0.8328, 0.5761], ["N", 0.5061, 0.3434, 0.5768], ["N", 0.6642, 0.6655, 0.5763], ["N", 0.8396, 0.0029, 0.576], ["N", 0.665, 0.1655, 0.5747], ["N", 0.8332, 0.5038, 0.576], ["N", 0.9976, 0.8278, 0.5792], ["N", 0.9935, 0.3379, 0.5769], ["Ga", 0.1684, 0.6677, 0.5354], ["Ga", 0.3301, 0.0012, 0.5336], ["Ga", 0.1654, 0.1678, 0.5357], ["Ga", 0.3316, 0.499, 0.5364], ["Ga", 0.4995, 0.8296, 0.5342], ["Ga", 0.5009, 0.3354, 0.5355], ["Ga", 0.6669, 0.6649, 0.5357], ["Ga", 0.835, 0.0004, 0.5351], ["Ga", 0.6691, 0.1691, 0.5335], ["Ga", 0.8339, 0.5018, 0.5353], ["Ga", 0.9982, 0.8314, 0.5367], ["Ga", 0.0004, 0.3346, 0.5357], ["N", 0.0, 0.5, 0.5217], ["N", 0.1667, 0.8333, 0.5217], ["N", 0.0, 0.0, 0.5217], ["N", 0.1667, 0.3333, 0.5217], ["N", 0.3333, 0.6667, 0.5217], ["N", 0.3333, 0.1667, 0.5217], ["N", 0.5, 0.5, 0.5217], ["N", 0.6667, 0.8333, 0.5217], ["N", 0.5, 0.0, 0.5217], ["N", 0.6667, 0.3333, 0.5217], ["N", 0.8333, 0.6667, 0.5217], ["N", 0.8333, 0.1667, 0.5217], ["Ga", 0.0, 0.5, 0.4806], ["Ga", 0.1667, 0.8333, 0.4806], ["Ga", 0.0, 0.0, 0.4806], ["Ga", 0.1667, 0.3333, 0.4806], ["Ga", 0.3333, 0.6667, 0.4806], ["Ga", 0.3333, 0.1667, 0.4806], ["Ga", 0.5, 0.5, 0.4806], ["Ga", 0.6667, 0.8333, 0.4806], ["Ga", 0.5, 0.0, 0.4806], ["Ga", 0.6667, 0.3333, 0.4806], ["Ga", 0.8333, 0.6667, 0.4806], ["Ga", 0.8333, 0.1667, 0.4806], ["N", 0.1667, 0.6667, 0.4671], ["N", 0.3333, 1.0, 0.4671], ["N", 0.1667, 0.1667, 0.4671], ["N", 0.3333, 0.5, 0.4671], ["N", 0.5, 0.8333, 0.4671], ["N", 0.5, 0.3333, 0.4671], ["N", 0.6667, 0.6667, 0.4671], ["N", 0.8333, 1.0, 0.4671], ["N", 0.6667, 0.1667, 0.4671], ["N", 0.8333, 0.5, 0.4671], ["N", 0.0, 0.8333, 0.4671], ["N", 1.0, 0.3333, 0.4671], ["Ga", 0.1667, 0.6667, 0.426], ["Ga", 0.3333, 1.0, 0.426], ["Ga", 0.1667, 0.1667, 0.426], ["Ga", 0.3333, 0.5, 0.426], ["Ga", 0.5, 0.8333, 0.426], ["Ga", 0.5, 0.3333, 0.426], ["Ga", 0.6667, 0.6667, 0.426], ["Ga", 0.8333, 1.0, 0.426], ["Ga", 0.6667, 0.1667, 0.426], ["Ga", 0.8333, 0.5, 0.426], ["Ga", 0.0, 0.8333, 0.426], ["Ga", 1.0, 0.3333, 0.426], ["N", 0.0, 0.5, 0.4125], ["N", 0.1667, 0.8333, 0.4125], ["N", 0.0, 0.0, 0.4125], ["N", 0.1667, 0.3333, 0.4125], ["N", 0.3333, 0.6667, 0.4125], ["N", 0.3333, 0.1667, 0.4125], ["N", 0.5, 0.5, 0.4125], ["N", 0.6667, 0.8333, 0.4125], ["N", 0.5, 0.0, 0.4125], ["N", 0.6667, 0.3333, 0.4125], ["N", 0.8333, 0.6667, 0.4125], ["N", 0.8333, 0.1667, 0.4125], ["Ga", 0.0, 0.5, 0.3714], ["Ga", 0.1667, 0.8333, 0.3714], ["Ga", 0.0, 0.0, 0.3714], ["Ga", 0.1667, 0.3333, 0.3714], ["Ga", 0.3333, 0.6667, 0.3714], ["Ga", 0.3333, 0.1667, 0.3714], ["Ga", 0.5, 0.5, 0.3714], ["Ga", 0.6667, 0.8333, 0.3714], ["Ga", 0.5, 0.0, 0.3714], ["Ga", 0.6667, 0.3333, 0.3714], ["Ga", 0.8333, 0.6667, 0.3714], ["Ga", 0.8333, 0.1667, 0.3714], ["N", 0.1667, 0.6667, 0.3579], ["N", 0.3333, 1.0, 0.3579], ["N", 0.1667, 0.1667, 0.3579], ["N", 0.3333, 0.5, 0.3579], ["N", 0.5, 0.8333, 0.3579], ["N", 0.5, 0.3333, 0.3579], ["N", 0.6667, 0.6667, 0.3579], ["N", 0.8333, 1.0, 0.3579], ["N", 0.6667, 0.1667, 0.3579], ["N", 0.8333, 0.5, 0.3579], ["N", 0.0, 0.8333, 0.3579], ["N", 1.0, 0.3333, 0.3579], ["H", 0.3333, 1.0, 0.3365], ["H", 0.1667, 0.1667, 0.3365], ["H", 0.3333, 0.5, 0.3365], ["H", 0.5, 0.8333, 0.3365], ["H", 0.6667, 0.6667, 0.3365], ["H", 0.6667, 0.1667, 0.3365], ["H", 0.8333, 0.5, 0.3365], ["H", 0.0, 0.8333, 0.3365], ["H", 1.0, 0.3333, 0.3365], ["Ga", 0.0008, 0.4963, 0.0022], ["Ga", 0.1703, 0.8295, 0.002], ["Ga", 0.008, 0.0031, 0.0002], ["Ga", 0.1675, 0.3322, 0.0028], ["Ga", 0.3311, 0.6575, 0.9997], ["Ga", 0.3379, 0.1626, 0.0031], ["Ga", 0.496, 0.4873, 0.9983], ["Ga", 0.668, 0.8299, 0.0064], ["Ga", 0.4987, 0.9942, 0.0003], ["Ga", 0.6689, 0.3263, 0.9976], ["Ga", 0.8376, 0.6641, 0.9982], ["Ga", 0.8362, 0.1648, 0.9981], ["N", 0.168, 0.6626, 0.0149], ["N", 0.3355, 0.9951, 0.015], ["N", 0.172, 0.1681, 0.0148], ["N", 0.3381, 0.4978, 0.0139], ["N", 0.4987, 0.8263, 0.0136], ["N", 0.5075, 0.3317, 0.0139], ["N", 0.6656, 0.6595, 0.0111], ["N", 0.836, 0.9974, 0.0131], ["N", 0.667, 0.1591, 0.0125], ["N", 0.8326, 0.4966, 0.0129], ["N", 0.0021, 0.8318, 0.013], ["N", 0.9978, 0.3276, 0.0146], ["Ga", 0.1668, 0.6661, 0.0553], ["Ga", 0.3337, 0.9993, 0.0555], ["Ga", 0.1674, 0.167, 0.0554], ["Ga", 0.3346, 0.5003, 0.0548], ["Ga", 0.4982, 0.8325, 0.0552], ["Ga", 0.5021, 0.3338, 0.0546], ["Ga", 0.6665, 0.6636, 0.0545], ["Ga", 0.8353, 0.002, 0.055], ["Ga", 0.667, 0.1664, 0.0539], ["Ga", 0.8327, 0.4991, 0.0541], ["Ga", 0.0002, 0.8329, 0.0543], ["Ga", 0.9992, 0.3324, 0.0551], ["N", 0.0, 0.5, 0.068], ["N", 0.1667, 0.8333, 0.068], ["N", 0.0, 0.0, 0.068], ["N", 0.1667, 0.3333, 0.068], ["N", 0.3333, 0.6667, 0.068], ["N", 0.3333, 0.1667, 0.068], ["N", 0.5, 0.5, 0.068], ["N", 0.6667, 0.8333, 0.068], ["N", 0.5, 0.0, 0.068], ["N", 0.6667, 0.3333, 0.068], ["N", 0.8333, 0.6667, 0.068], ["N", 0.8333, 0.1667, 0.068], ["Ga", 0.0, 0.5, 0.1092], ["Ga", 0.1667, 0.8333, 0.1092], ["Ga", 0.0, 0.0, 0.1092], ["Ga", 0.1667, 0.3333, 0.1092], ["Ga", 0.3333, 0.6667, 0.1092], ["Ga", 0.3333, 0.1667, 0.1092], ["Ga", 0.5, 0.5, 0.1092], ["Ga", 0.6667, 0.8333, 0.1092], ["Ga", 0.5, 0.0, 0.1092], ["Ga", 0.6667, 0.3333, 0.1092], ["Ga", 0.8333, 0.6667, 0.1092], ["Ga", 0.8333, 0.1667, 0.1092], ["N", 0.1667, 0.6667, 0.1226], ["N", 0.3333, 1.0, 0.1226], ["N", 0.1667, 0.1667, 0.1226], ["N", 0.3333, 0.5, 0.1226], ["N", 0.5, 0.8333, 0.1226], ["N", 0.5, 0.3333, 0.1226], ["N", 0.6667, 0.6667, 0.1226], ["N", 0.8333, 1.0, 0.1226], ["N", 0.6667, 0.1667, 0.1226], ["N", 0.8333, 0.5, 0.1226], ["N", 0.0, 0.8333, 0.1226], ["N", 1.0, 0.3333, 0.1226], ["Ga", 0.1667, 0.6667, 0.1638], ["Ga", 0.3333, 1.0, 0.1638], ["Ga", 0.1667, 0.1667, 0.1638], ["Ga", 0.3333, 0.5, 0.1638], ["Ga", 0.5, 0.8333, 0.1638], ["Ga", 0.5, 0.3333, 0.1638], ["Ga", 0.6667, 0.6667, 0.1638], ["Ga", 0.8333, 1.0, 0.1638], ["Ga", 0.6667, 0.1667, 0.1638], ["Ga", 0.8333, 0.5, 0.1638], ["Ga", 0.0, 0.8333, 0.1638], ["Ga", 1.0, 0.3333, 0.1638], ["N", 0.0, 0.5, 0.1772], ["N", 0.1667, 0.8333, 0.1772], ["N", 0.0, 0.0, 0.1772], ["N", 0.1667, 0.3333, 0.1772], ["N", 0.3333, 0.6667, 0.1772], ["N", 0.3333, 0.1667, 0.1772], ["N", 0.5, 0.5, 0.1772], ["N", 0.6667, 0.8333, 0.1772], ["N", 0.5, 0.0, 0.1772], ["N", 0.6667, 0.3333, 0.1772], ["N", 0.8333, 0.6667, 0.1772], ["N", 0.8333, 0.1667, 0.1772], ["Ga", 0.0, 0.5, 0.2184], ["Ga", 0.1667, 0.8333, 0.2184], ["Ga", 0.0, 0.0, 0.2184], ["Ga", 0.1667, 0.3333, 0.2184], ["Ga", 0.3333, 0.6667, 0.2184], ["Ga", 0.3333, 0.1667, 0.2184], ["Ga", 0.5, 0.5, 0.2184], ["Ga", 0.6667, 0.8333, 0.2184], ["Ga", 0.5, 0.0, 0.2184], ["Ga", 0.6667, 0.3333, 0.2184], ["Ga", 0.8333, 0.6667, 0.2184], ["Ga", 0.8333, 0.1667, 0.2184], ["N", 0.1667, 0.6667, 0.2318], ["N", 0.3333, 1.0, 0.2318], ["N", 0.1667, 0.1667, 0.2318], ["N", 0.3333, 0.5, 0.2318], ["N", 0.5, 0.8333, 0.2318], ["N", 0.5, 0.3333, 0.2318], ["N", 0.6667, 0.6667, 0.2318], ["N", 0.8333, 1.0, 0.2318], ["N", 0.6667, 0.1667, 0.2318], ["N", 0.8333, 0.5, 0.2318], ["N", 0.0, 0.8333, 0.2318], ["N", 1.0, 0.3333, 0.2318], ["H", 0.3333, 1.0, 0.2533], ["H", 0.1667, 0.1667, 0.2533], ["H", 0.3333, 0.5, 0.2533], ["H", 0.5, 0.8333, 0.2533], ["H", 0.6667, 0.6667, 0.2533], ["H", 0.6667, 0.1667, 0.2533], ["H", 0.8333, 0.5, 0.2533], ["H", 0.0, 0.8333, 0.2533], ["H", 1.0, 0.3333, 0.2533], ["Si", 0.1587, 0.494, 0.9493], ["Y", 0.6663, 0.6758, 0.8451], ["O", 0.3966, 0.7697, 0.7542], ["O", 0.7397, 0.2349, 0.6805], ["Si", 0.3292, 0.8144, 0.9502], ["Y", 0.5859, 0.0959, 0.6486], ["O", 0.65, 0.5338, 0.774], ["O", 0.0257, 0.235, 0.8625], ["O", 0.3622, 0.1634, 0.9651], ["Y", 0.2153, 0.2687, 0.7522], ["O", 0.0195, 0.0668, 0.8257], ["Y", 0.6322, 0.3003, 0.8566], ["O", 0.2338, 0.7046, 0.8009], ["O", 0.8473, 0.1576, 0.9598], ["N", 0.7602, 0.3154, 0.7452], ["O", 0.9784, 0.1274, 0.6896], ["O", 0.446, 0.1502, 0.6712], ["O", 0.1109, 0.4279, 0.9182], ["Y", 0.9799, 0.3956, 0.8778], ["O", 0.858, 0.6712, 0.9598], ["Si", 0.1302, 0.2058, 0.844], ["O", 0.2558, 0.3397, 0.8296], ["O", 0.5781, 0.4539, 0.843], ["O", 0.1052, 0.5247, 0.8443], ["O", 0.0848, 0.6345, 0.7408], ["O", 0.0859, 0.8221, 0.6755], ["O", 0.073, 0.0295, 0.7446], ["O", 0.3512, 0.6855, 0.6319], ["O", 0.6354, 0.9033, 0.9169], ["Y", 0.4823, 0.8174, 0.8793], ["O", 0.6873, 0.8351, 0.6256], ["O", 0.0187, 0.4923, 0.9632], ["O", 0.0989, 0.3222, 0.6307], ["O", 0.2733, 0.8024, 0.8664], ["O", 0.2788, 0.7639, 0.6982], ["Si", 0.7838, 0.957, 0.9003], ["O", 0.4533, 0.3025, 0.743], ["N", 0.2874, 0.2366, 0.9167], ["O", 0.7665, 0.3382, 0.902], ["N", 0.0373, 0.6686, 0.9077], ["Y", 0.8611, 0.503, 0.9343], ["O", 0.7748, 0.8197, 0.6806], ["Y", 0.0302, 0.6554, 0.8252], ["Y", 0.2211, 0.5653, 0.7223], ["O", 0.3317, 0.8239, 0.9162], ["O", 0.2862, 0.3936, 0.7138], ["Y", 0.8751, 0.3022, 0.7832], ["O", 0.4765, 0.9506, 0.9617], ["O", 0.9153, 0.5068, 0.7935], ["Y", 0.2838, 0.5498, 0.8201], ["O", 0.5896, 0.9277, 0.669], ["Y", 0.0875, 0.9693, 0.7895], ["Y", 0.9974, 0.906, 0.8631], ["Si", 0.3195, 0.8181, 0.7771], ["O", 0.1998, 0.8352, 0.9628], ["O", 0.4625, 0.6656, 0.7029], ["Si", 0.7291, 0.7012, 0.7782], ["O", 0.4538, 0.6578, 0.85], ["N", 0.1786, 0.9482, 0.8992], ["O", 0.0402, 0.031, 0.9629], ["O", 0.7969, 0.1411, 0.6275], ["Y", 0.8427, 0.6718, 0.6756], ["O", 0.8943, 0.7582, 0.7826], ["O", 0.3442, 0.2113, 0.6271], ["Y", 0.3786, 0.9934, 0.8364], ["Y", 0.2172, 0.0209, 0.6512], ["O", 0.1679, 0.361, 0.9642], ["Y", 0.8812, 0.2445, 0.7161], ["Y", 0.7938, 0.0856, 0.8428], ["O", 0.2495, 0.8798, 0.6267], ["O", 0.8772, 0.6965, 0.8496], ["O", 0.7314, 0.0101, 0.733], ["O", 0.4616, 0.4382, 0.9598], ["O", 0.4601, 0.0446, 0.7284], ["Y", 0.6335, 0.9114, 0.7741], ["Y", 0.5836, 0.2631, 0.7098], ["O", 0.6812, 0.3086, 0.6269], ["Y", 0.1667, 0.3209, 0.6736], ["Si", 0.1912, 0.7994, 0.8954], ["Y", 0.1446, 0.8316, 0.7214], ["O", 0.4745, 0.5125, 0.6304], ["O", 0.0359, 0.3148, 0.7527], ["Y", 0.5207, 0.5263, 0.7262], ["O", 0.4314, 0.1476, 0.8784], ["N", 0.6305, 0.4787, 0.6912], ["Y", 0.0331, 0.182, 0.9322], ["O", 0.9111, 0.7341, 0.7214], ["O", 0.3458, 0.4675, 0.7792], ["Y", 0.8732, 0.921, 0.7214], ["O", 0.5109, 0.2043, 0.8159], ["O", 0.4582, 0.9459, 0.7936], ["N", 0.0665, 0.4413, 0.6851], ["O", 0.2808, 0.1689, 0.7869], ["Y", 0.1857, 0.6929, 0.6558], ["O", 0.919, 0.9485, 0.9128], ["O", 0.1446, 0.8957, 0.8282], ["Y", 0.9116, 0.3546, 0.6472], ["Y", 0.029, 0.8571, 0.9374], ["Y", 0.8477, 0.9974, 0.6514], ["Y", 0.6832, 0.1404, 0.9316], ["Y", 0.5538, 0.3857, 0.6473], ["O", 0.7765, 0.0838, 0.7982], ["Y", 0.5053, 0.8872, 0.7108], ["O", 0.569, 0.0086, 0.8562], ["O", 0.0138, 0.554, 0.6273], ["O", 0.8174, 0.2944, 0.8441], ["Y", 0.4474, 0.1307, 0.7684], ["Y", 0.4533, 0.3741, 0.8037], ["O", 0.026, 0.0031, 0.6304], ["Si", 0.2856, 0.123, 0.8918], ["O", 0.7718, 0.6048, 0.6319], ["O", 0.1951, 0.1354, 0.8652], ["N", 0.7581, 0.8871, 0.868], ["O", 0.6678, 0.7585, 0.8029], ["Si", 0.3757, 0.2867, 0.9459], ["O", 0.6916, 0.3149, 0.9597], ["O", 0.8451, 0.1305, 0.9031], ["N", 0.3021, 0.652, 0.9598], ["Y", 0.535, 0.7035, 0.6564], ["O", 0.239, 0.9025, 0.7673], ["O", 0.6922, 0.7621, 0.75], ["Y", 0.866, 0.5549, 0.7524]]}, "structure_after_r2scan": {"lattice_angstrom": [[9.567, 5.524, 0.0], [-9.567, 5.524, 0.0], [0.0, 0.0, 47.576]], "sites_fractional": [["Ga", 0.0021, 0.5128, 0.5888], ["Ga", 0.1729, 0.8387, 0.5902], ["Ga", 0.0045, 0.0, 0.5909], ["Ga", 0.1544, 0.332, 0.5935], ["Ga", 0.3323, 0.6669, 0.5929], ["Ga", 0.3337, 0.1805, 0.5891], ["Ga", 0.4939, 0.5066, 0.5911], ["Ga", 0.6699, 0.8344, 0.5883], ["Ga", 0.4936, 0.998, 0.58], ["Ga", 0.6698, 0.3352, 0.5884], ["Ga", 0.8213, 0.6577, 0.5946], ["Ga", 0.829, 0.1634, 0.5889], ["N", 0.1735, 0.6742, 0.5761], ["N", 0.332, 0.0099, 0.5748], ["N", 0.1628, 0.1714, 0.5764], ["N", 0.3235, 0.4979, 0.5777], ["N", 0.4981, 0.8318, 0.5761], ["N", 0.5045, 0.3428, 0.5765], ["N", 0.6638, 0.6654, 0.5761], ["N", 0.8384, 0.0023, 0.576], ["N", 0.6638, 0.1648, 0.5747], ["N", 0.8323, 0.503, 0.5758], ["N", 0.9971, 0.8274, 0.5787], ["N", 0.9925, 0.3369, 0.5768], ["Ga", 0.1683, 0.6677, 0.5355], ["Ga", 0.3302, 0.0012, 0.5339], ["Ga", 0.1652, 0.1678, 0.5358], ["Ga", 0.3313, 0.4989, 0.5365], ["Ga", 0.4994, 0.8297, 0.5346], ["Ga", 0.5008, 0.3355, 0.5356], ["Ga", 0.6668, 0.665, 0.5358], ["Ga", 0.835, 0.0005, 0.5353], ["Ga", 0.6688, 0.1688, 0.5338], ["Ga", 0.8338, 0.5018, 0.5355], ["Ga", 0.998, 0.8313, 0.5369], ["Ga", 0.0003, 0.3345, 0.5359], ["N", 0.0, 0.5, 0.5217], ["N", 0.1667, 0.8333, 0.5217], ["N", 0.0, 0.0, 0.5217], ["N", 0.1667, 0.3333, 0.5217], ["N", 0.3333, 0.6667, 0.5217], ["N", 0.3333, 0.1667, 0.5217], ["N", 0.5, 0.5, 0.5217], ["N", 0.6667, 0.8333, 0.5217], ["N", 0.5, 0.0, 0.5217], ["N", 0.6667, 0.3333, 0.5217], ["N", 0.8333, 0.6667, 0.5217], ["N", 0.8333, 0.1667, 0.5217], ["Ga", 0.0, 0.5, 0.4806], ["Ga", 0.1667, 0.8333, 0.4806], ["Ga", 0.0, 0.0, 0.4806], ["Ga", 0.1667, 0.3333, 0.4806], ["Ga", 0.3333, 0.6667, 0.4806], ["Ga", 0.3333, 0.1667, 0.4806], ["Ga", 0.5, 0.5, 0.4806], ["Ga", 0.6667, 0.8333, 0.4806], ["Ga", 0.5, 0.0, 0.4806], ["Ga", 0.6667, 0.3333, 0.4806], ["Ga", 0.8333, 0.6667, 0.4806], ["Ga", 0.8333, 0.1667, 0.4806], ["N", 0.1667, 0.6667, 0.4671], ["N", 0.3333, 1.0, 0.4671], ["N", 0.1667, 0.1667, 0.4671], ["N", 0.3333, 0.5, 0.4671], ["N", 0.5, 0.8333, 0.4671], ["N", 0.5, 0.3333, 0.4671], ["N", 0.6667, 0.6667, 0.4671], ["N", 0.8333, 1.0, 0.4671], ["N", 0.6667, 0.1667, 0.4671], ["N", 0.8333, 0.5, 0.4671], ["N", 0.0, 0.8333, 0.4671], ["N", 1.0, 0.3333, 0.4671], ["Ga", 0.1667, 0.6667, 0.426], ["Ga", 0.3333, 1.0, 0.426], ["Ga", 0.1667, 0.1667, 0.426], ["Ga", 0.3333, 0.5, 0.426], ["Ga", 0.5, 0.8333, 0.426], ["Ga", 0.5, 0.3333, 0.426], ["Ga", 0.6667, 0.6667, 0.426], ["Ga", 0.8333, 1.0, 0.426], ["Ga", 0.6667, 0.1667, 0.426], ["Ga", 0.8333, 0.5, 0.426], ["Ga", 0.0, 0.8333, 0.426], ["Ga", 1.0, 0.3333, 0.426], ["N", 0.0, 0.5, 0.4125], ["N", 0.1667, 0.8333, 0.4125], ["N", 0.0, 0.0, 0.4125], ["N", 0.1667, 0.3333, 0.4125], ["N", 0.3333, 0.6667, 0.4125], ["N", 0.3333, 0.1667, 0.4125], ["N", 0.5, 0.5, 0.4125], ["N", 0.6667, 0.8333, 0.4125], ["N", 0.5, 0.0, 0.4125], ["N", 0.6667, 0.3333, 0.4125], ["N", 0.8333, 0.6667, 0.4125], ["N", 0.8333, 0.1667, 0.4125], ["Ga", 0.0, 0.5, 0.3714], ["Ga", 0.1667, 0.8333, 0.3714], ["Ga", 0.0, 0.0, 0.3714], ["Ga", 0.1667, 0.3333, 0.3714], ["Ga", 0.3333, 0.6667, 0.3714], ["Ga", 0.3333, 0.1667, 0.3714], ["Ga", 0.5, 0.5, 0.3714], ["Ga", 0.6667, 0.8333, 0.3714], ["Ga", 0.5, 0.0, 0.3714], ["Ga", 0.6667, 0.3333, 0.3714], ["Ga", 0.8333, 0.6667, 0.3714], ["Ga", 0.8333, 0.1667, 0.3714], ["N", 0.1667, 0.6667, 0.3579], ["N", 0.3333, 1.0, 0.3579], ["N", 0.1667, 0.1667, 0.3579], ["N", 0.3333, 0.5, 0.3579], ["N", 0.5, 0.8333, 0.3579], ["N", 0.5, 0.3333, 0.3579], ["N", 0.6667, 0.6667, 0.3579], ["N", 0.8333, 1.0, 0.3579], ["N", 0.6667, 0.1667, 0.3579], ["N", 0.8333, 0.5, 0.3579], ["N", 0.0, 0.8333, 0.3579], ["N", 1.0, 0.3333, 0.3579], ["H", 0.3333, 1.0, 0.3365], ["H", 0.1667, 0.1667, 0.3365], ["H", 0.3333, 0.5, 0.3365], ["H", 0.5, 0.8333, 0.3365], ["H", 0.6667, 0.6667, 0.3365], ["H", 0.6667, 0.1667, 0.3365], ["H", 0.8333, 0.5, 0.3365], ["H", 0.0, 0.8333, 0.3365], ["H", 1.0, 0.3333, 0.3365], ["Ga", 0.0012, 0.4978, 0.002], ["Ga", 0.1706, 0.831, 0.0015], ["Ga", 0.0082, 0.0046, 0.9999], ["Ga", 0.1676, 0.3334, 0.0024], ["Ga", 0.3312, 0.6589, 0.9991], ["Ga", 0.338, 0.1641, 0.0026], ["Ga", 0.4959, 0.4884, 0.998], ["Ga", 0.6681, 0.831, 0.0059], ["Ga", 0.499, 0.9956, 0.9999], ["Ga", 0.6695, 0.3281, 0.9971], ["Ga", 0.8381, 0.6656, 0.9977], ["Ga", 0.8361, 0.166, 0.9978], ["N", 0.1687, 0.6643, 0.0147], ["N", 0.3361, 0.997, 0.0147], ["N", 0.1725, 0.1696, 0.0147], ["N", 0.3383, 0.4993, 0.0138], ["N", 0.4988, 0.8273, 0.0134], ["N", 0.5075, 0.3328, 0.0137], ["N", 0.6657, 0.6604, 0.011], ["N", 0.8361, 0.9985, 0.0131], ["N", 0.6671, 0.1604, 0.0124], ["N", 0.8334, 0.4982, 0.0128], ["N", 0.0028, 0.8333, 0.0129], ["N", 0.9983, 0.329, 0.0145], ["Ga", 0.1668, 0.6663, 0.055], ["Ga", 0.3338, 0.9996, 0.0552], ["Ga", 0.1676, 0.1673, 0.0551], ["Ga", 0.3346, 0.5005, 0.0545], ["Ga", 0.498, 0.8326, 0.0549], ["Ga", 0.5021, 0.3338, 0.0543], ["Ga", 0.6664, 0.6635, 0.0542], ["Ga", 0.8354, 0.0021, 0.0547], ["Ga", 0.667, 0.1665, 0.0536], ["Ga", 0.8326, 0.4992, 0.0539], ["Ga", 0.0003, 0.8331, 0.0541], ["Ga", 0.9992, 0.3325, 0.0549], ["N", 0.0, 0.5, 0.068], ["N", 0.1667, 0.8333, 0.068], ["N", 0.0, 0.0, 0.068], ["N", 0.1667, 0.3333, 0.068], ["N", 0.3333, 0.6667, 0.068], ["N", 0.3333, 0.1667, 0.068], ["N", 0.5, 0.5, 0.068], ["N", 0.6667, 0.8333, 0.068], ["N", 0.5, 0.0, 0.068], ["N", 0.6667, 0.3333, 0.068], ["N", 0.8333, 0.6667, 0.068], ["N", 0.8333, 0.1667, 0.068], ["Ga", 0.0, 0.5, 0.1092], ["Ga", 0.1667, 0.8333, 0.1092], ["Ga", 0.0, 0.0, 0.1092], ["Ga", 0.1667, 0.3333, 0.1092], ["Ga", 0.3333, 0.6667, 0.1092], ["Ga", 0.3333, 0.1667, 0.1092], ["Ga", 0.5, 0.5, 0.1092], ["Ga", 0.6667, 0.8333, 0.1092], ["Ga", 0.5, 0.0, 0.1092], ["Ga", 0.6667, 0.3333, 0.1092], ["Ga", 0.8333, 0.6667, 0.1092], ["Ga", 0.8333, 0.1667, 0.1092], ["N", 0.1667, 0.6667, 0.1226], ["N", 0.3333, 1.0, 0.1226], ["N", 0.1667, 0.1667, 0.1226], ["N", 0.3333, 0.5, 0.1226], ["N", 0.5, 0.8333, 0.1226], ["N", 0.5, 0.3333, 0.1226], ["N", 0.6667, 0.6667, 0.1226], ["N", 0.8333, 1.0, 0.1226], ["N", 0.6667, 0.1667, 0.1226], ["N", 0.8333, 0.5, 0.1226], ["N", 0.0, 0.8333, 0.1226], ["N", 1.0, 0.3333, 0.1226], ["Ga", 0.1667, 0.6667, 0.1638], ["Ga", 0.3333, 1.0, 0.1638], ["Ga", 0.1667, 0.1667, 0.1638], ["Ga", 0.3333, 0.5, 0.1638], ["Ga", 0.5, 0.8333, 0.1638], ["Ga", 0.5, 0.3333, 0.1638], ["Ga", 0.6667, 0.6667, 0.1638], ["Ga", 0.8333, 1.0, 0.1638], ["Ga", 0.6667, 0.1667, 0.1638], ["Ga", 0.8333, 0.5, 0.1638], ["Ga", 0.0, 0.8333, 0.1638], ["Ga", 1.0, 0.3333, 0.1638], ["N", 0.0, 0.5, 0.1772], ["N", 0.1667, 0.8333, 0.1772], ["N", 0.0, 0.0, 0.1772], ["N", 0.1667, 0.3333, 0.1772], ["N", 0.3333, 0.6667, 0.1772], ["N", 0.3333, 0.1667, 0.1772], ["N", 0.5, 0.5, 0.1772], ["N", 0.6667, 0.8333, 0.1772], ["N", 0.5, 0.0, 0.1772], ["N", 0.6667, 0.3333, 0.1772], ["N", 0.8333, 0.6667, 0.1772], ["N", 0.8333, 0.1667, 0.1772], ["Ga", 0.0, 0.5, 0.2184], ["Ga", 0.1667, 0.8333, 0.2184], ["Ga", 0.0, 0.0, 0.2184], ["Ga", 0.1667, 0.3333, 0.2184], ["Ga", 0.3333, 0.6667, 0.2184], ["Ga", 0.3333, 0.1667, 0.2184], ["Ga", 0.5, 0.5, 0.2184], ["Ga", 0.6667, 0.8333, 0.2184], ["Ga", 0.5, 0.0, 0.2184], ["Ga", 0.6667, 0.3333, 0.2184], ["Ga", 0.8333, 0.6667, 0.2184], ["Ga", 0.8333, 0.1667, 0.2184], ["N", 0.1667, 0.6667, 0.2318], ["N", 0.3333, 1.0, 0.2318], ["N", 0.1667, 0.1667, 0.2318], ["N", 0.3333, 0.5, 0.2318], ["N", 0.5, 0.8333, 0.2318], ["N", 0.5, 0.3333, 0.2318], ["N", 0.6667, 0.6667, 0.2318], ["N", 0.8333, 1.0, 0.2318], ["N", 0.6667, 0.1667, 0.2318], ["N", 0.8333, 0.5, 0.2318], ["N", 0.0, 0.8333, 0.2318], ["N", 1.0, 0.3333, 0.2318], ["H", 0.3333, 1.0, 0.2533], ["H", 0.1667, 0.1667, 0.2533], ["H", 0.3333, 0.5, 0.2533], ["H", 0.5, 0.8333, 0.2533], ["H", 0.6667, 0.6667, 0.2533], ["H", 0.6667, 0.1667, 0.2533], ["H", 0.8333, 0.5, 0.2533], ["H", 0.0, 0.8333, 0.2533], ["H", 1.0, 0.3333, 0.2533], ["Si", 0.1569, 0.4951, 0.9491], ["Y", 0.6614, 0.6789, 0.8447], ["O", 0.3885, 0.7694, 0.7539], ["O", 0.7366, 0.2358, 0.6805], ["Si", 0.328, 0.8174, 0.9499], ["Y", 0.5848, 0.098, 0.6495], ["O", 0.6409, 0.5361, 0.7728], ["O", 0.0201, 0.2351, 0.8609], ["O", 0.3577, 0.167, 0.9645], ["Y", 0.2068, 0.2672, 0.7521], ["O", 0.0164, 0.0671, 0.8247], ["Y", 0.6274, 0.3049, 0.8549], ["O", 0.224, 0.6994, 0.8002], ["O", 0.8465, 0.1596, 0.9596], ["N", 0.7584, 0.3195, 0.7446], ["O", 0.9734, 0.1279, 0.6887], ["O", 0.4425, 0.1509, 0.6709], ["O", 0.1043, 0.4257, 0.9185], ["Y", 0.9748, 0.3921, 0.8772], ["O", 0.8583, 0.6745, 0.9596], ["Si", 0.1263, 0.2063, 0.8429], ["O", 0.2493, 0.3406, 0.8282], ["O", 0.5732, 0.4577, 0.8409], ["O", 0.1008, 0.5236, 0.8443], ["O", 0.0755, 0.6326, 0.7407], ["O", 0.0793, 0.8184, 0.6747], ["O", 0.0671, 0.0283, 0.7437], ["O", 0.3455, 0.6812, 0.6315], ["O", 0.6355, 0.9136, 0.9161], ["Y", 0.4826, 0.8248, 0.8786], ["O", 0.6839, 0.8345, 0.6255], ["O", 0.0181, 0.4942, 0.9632], ["O", 0.0959, 0.3177, 0.6304], ["O", 0.2714, 0.8058, 0.8661], ["O", 0.2709, 0.7622, 0.6985], ["Si", 0.7832, 0.9633, 0.8995], ["O", 0.4468, 0.3014, 0.743], ["N", 0.2858, 0.2429, 0.916], ["O", 0.7659, 0.3413, 0.902], ["N", 0.0368, 0.6753, 0.9076], ["Y", 0.8629, 0.5079, 0.9336], ["O", 0.7707, 0.8202, 0.68], ["Y", 0.025, 0.6541, 0.8257], ["Y", 0.2133, 0.5632, 0.7231], ["O", 0.3309, 0.8294, 0.9159], ["O", 0.2795, 0.3911, 0.7137], ["Y", 0.8745, 0.3088, 0.7826], ["O", 0.4757, 0.9525, 0.9615], ["O", 0.9072, 0.5099, 0.7937], ["Y", 0.281, 0.5524, 0.8202], ["O", 0.5755, 0.9215, 0.6684], ["Y", 0.0806, 0.9673, 0.789], ["Y", 0.994, 0.9076, 0.8624], ["Si", 0.3112, 0.816, 0.7771], ["O", 0.1992, 0.8385, 0.9626], ["O", 0.4542, 0.6624, 0.7022], ["Si", 0.7192, 0.7034, 0.7776], ["O", 0.4513, 0.6632, 0.8497], ["N", 0.1775, 0.9532, 0.8985], ["O", 0.0391, 0.0339, 0.9627], ["O", 0.7937, 0.1402, 0.6273], ["Y", 0.8361, 0.6698, 0.6756], ["O", 0.8845, 0.7612, 0.7816], ["O", 0.3391, 0.208, 0.6267], ["Y", 0.3723, 0.997, 0.8361], ["Y", 0.2139, 0.0191, 0.6516], ["O", 0.1684, 0.363, 0.964], ["Y", 0.8745, 0.243, 0.7164], ["Y", 0.7891, 0.089, 0.8414], ["O", 0.246, 0.8791, 0.6265], ["O", 0.8717, 0.6986, 0.8491], ["O", 0.7249, 0.0109, 0.732], ["O", 0.4622, 0.4427, 0.9595], ["O", 0.4582, 0.0459, 0.7283], ["Y", 0.6267, 0.9153, 0.7735], ["Y", 0.5799, 0.265, 0.7102], ["O", 0.6758, 0.3072, 0.6264], ["Y", 0.1631, 0.3219, 0.6739], ["Si", 0.1914, 0.8049, 0.8952], ["Y", 0.1365, 0.8296, 0.7213], ["O", 0.4739, 0.5122, 0.6297], ["O", 0.0327, 0.319, 0.7517], ["Y", 0.5122, 0.5246, 0.7264], ["O", 0.4296, 0.1553, 0.8777], ["N", 0.6222, 0.4788, 0.6908], ["Y", 0.0304, 0.1842, 0.9319], ["O", 0.9039, 0.734, 0.7207], ["O", 0.3396, 0.4694, 0.7779], ["Y", 0.8657, 0.9202, 0.7212], ["O", 0.5045, 0.2056, 0.8151], ["O", 0.4485, 0.9439, 0.7937], ["N", 0.0654, 0.4445, 0.6843], ["O", 0.2726, 0.1672, 0.7863], ["Y", 0.1818, 0.6909, 0.6562], ["O", 0.9168, 0.9532, 0.9124], ["O", 0.1391, 0.8946, 0.8276], ["Y", 0.9102, 0.3541, 0.6475], ["Y", 0.0281, 0.8616, 0.9367], ["Y", 0.8472, 0.997, 0.6509], ["Y", 0.6847, 0.1461, 0.9307], ["Y", 0.5473, 0.3822, 0.6475], ["O", 0.7726, 0.0888, 0.7968], ["Y", 0.4972, 0.8838, 0.7106], ["O", 0.5655, 0.0138, 0.855], ["O", 0.0123, 0.5513, 0.6268], ["O", 0.8131, 0.2981, 0.8434], ["Y", 0.4377, 0.1273, 0.7681], ["Y", 0.4472, 0.3754, 0.8021], ["O", 0.0236, 0.0003, 0.6297], ["Si", 0.2833, 0.1281, 0.8913], ["O", 0.7714, 0.606, 0.6314], ["O", 0.1936, 0.1391, 0.8643], ["N", 0.756, 0.8929, 0.8673], ["O", 0.6573, 0.7598, 0.8024], ["Si", 0.3723, 0.2915, 0.9454], ["O", 0.6915, 0.3181, 0.9595], ["O", 0.8475, 0.1378, 0.9024], ["N", 0.301, 0.6542, 0.9591], ["Y", 0.5312, 0.7019, 0.6567], ["O", 0.2309, 0.8997, 0.7667], ["O", 0.6832, 0.7645, 0.7493], ["Y", 0.8577, 0.557, 0.7526]]}, "definitions": "The barrier for holes is the channel's valence edge less the insulator's, and that for electrons is the insulator's conduction edge less the channel's. By our own rule, the glass's valence edge passes over one filled level for every 20 anions, which in oxides usually puts it 0.2 to 0.7 eV under the highest, and with nitrogen can put it further. Its conduction edge passes over up to as many empty levels that are spread over fewer than ten atoms.", "run_times": ["r²SCAN and HSE06 on the channel's crystal (4 atoms): 11 s on 16 vCPUs (Intel Xeon).", "melt, quench and vibrations of the glass with PET-MAD, 6 runs (101 atoms): 1,606 to 2,241 s each on 4 vCPUs (AMD EPYC).", "r²SCAN relaxation of the glass in the DFT code, 6 runs (101 atoms): 169 to 1,424 s each on 16 vCPUs (Intel Xeon).", "levels of the glass in the DFT code, once with HSE06 and twice with dielectric-dependent PBE0, 6 runs (101 atoms): 273 to 439 s each on 16 vCPUs (Intel Xeon).", "melt and quench of the insulator on the channel with PET-MAD, 10 runs (290 atoms): 866 to 1,976 s each on 16 vCPUs (AMD EPYC, Intel Xeon).", "r²SCAN relaxation of the stack in the DFT code, 10 runs (380 atoms): 335 to 1,634 s each on 16 vCPUs (Intel Xeon)."]}